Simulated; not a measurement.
{"material": "amorphous Hf₅₆Si₃₀Al₁₄ oxide", "family": "amorphous high-κ oxides", "design": {"base": "Hf", "second": "Si", "second_percent": 30, "third": "Al", "third_percent": 14, "fourth": null, "fourth_percent": 0, "nitrogen": 0}, "nominal_atomic_percent": {"Al": 4.78, "Hf": 19.11, "O": 65.87, "Si": 10.24}, "method": "One cell of this glass, which learned potentials quenched from the melt and DFT then relaxed. One cell's values scatter about the glass's. Springs kept the hot anions from pairing. So fast a quench leaves more disorder than a real glass has, and the composition may really crystallise or unmix. VASP then calculated the cells in r²SCAN+rVV10 at one k-point, without spin. A cell counts as relaxed if no force is over 0.15 eV/Å. A learned potential proposes how the ions follow a strain or a field, and directions in which it slides are pinned. That can leave one cell's modulus a fifth too high. The moduli are Voigt's averages, an upper bound. Neighbours are counted within 1.32 times the cation's usual distance to its three nearest anions, and their means are over the cations. The mean bond length averages each kind of bond's median. The formation energy is from the elements' crystals and molecules, whose runs had their own cutoff and k-meshes, with no correction. The electrons' responses are plain r²SCAN's. The spectrum is of independent electrons on a finer mesh, with the empty bands raised by HSE06's shift. Tauc's line is fitted where α is 30,000 to 200,000 per cm, and no gap is given where it ends well below the cells' lowest transitions. The index is at 633 nm, from ε∞ in a finite field, with that spectrum's dispersion.", "check_against_measurements": {"summary": "Against measurements on dense films and bulk glasses of oxides and oxynitrides, this method's mean error, and its root-mean-square error in a change, were: density 1% low and 5% (45 cases); Young's modulus 18% low and 21% (29 cases); index 1% high and 3% (34 cases); dielectric constant κ 3% low and 37% (76 cases); Tauc gap 13% low and 23% (31 cases, and 1 with no value). Over amorphous materials of all sorts, they were 1% high and 2% for 50 bond lengths, and 1% high and 13% for 53 coordination numbers. No formation energy or thermal conductivity was compared.", "properties": {"density": {"bar": "met", "least_change_taken_as_resolved": "12%"}, "Young's modulus": {"bar": "missed, with an error in a change of 21% (23% among films), against a bar of 11% and 64% for predicting no change", "least_change_taken_as_resolved": "26%"}, "refractive index": {"bar": "missed, with an error in a change of 4.1% among films, against a bar of 3.5% and 19% for predicting no change", "least_change_taken_as_resolved": "7%"}, "dielectric constant κ": {"bar": "missed, with an error in a change of 37% (45% among films), against a bar of 15% and 90% for predicting no change", "least_change_taken_as_resolved": "57%"}, "Tauc gap": {"bar": "missed, with an error in a change of 23%, against a bar of 9% and 39% for predicting no change", "least_change_taken_as_resolved": "26%"}, "mean bond length": {"bar": "missed, with an error in a change of 2.7% among films, against a bar of 2% and 22% for predicting no change", "least_change_taken_as_resolved": "4%"}, "mean coordination number": {"bar": "missed, with an error in a change of 13% (15% among films), against a bar of 10% and 69% for predicting no change", "least_change_taken_as_resolved": "17%"}}}, "atoms_in_the_cell": {"Al": 6, "Hf": 19, "O": 67, "Si": 10}, "density_g_per_cm3": 6.279, "youngs_modulus_gpa": 117.751, "mean_coordination": 5.143, "mean_bond_length_angstrom": 1.949, "formation_energy_ev_per_atom": -3.384, "static_dielectric_constant": 10.598, "refractive_index": 1.842, "tauc_gap_ev": 5.697, "bulk_modulus_gpa": 92.504, "shear_modulus_gpa": 45.716, "electronic_dielectric_constant": 3.317, "hse06_gap_between_levels_at_gamma_ev": 5.599, "failures": [], "structure_from_the_learned_potential": {"cubic_cell_side_angstrom": 10.929, "positions_angstrom": {"Al": [[8.569, 5.615, 8.23], [10.254, 9.834, 9.735], [9.253, 7.915, 0.975], [3.488, 1.463, 1.458], [2.718, 0.22, 5.388], [6.495, 2.962, 7.873]], "Hf": [[0.531, 5.764, 2.695], [9.158, 7.115, 4.99], [1.532, 1.097, 8.487], [1.843, 9.064, 8.278], [8.502, 2.273, 5.631], [4.491, 2.659, 4.795], [6.066, 5.092, 5.897], [4.642, 10.27, 9.691], [0.704, 6.414, 10.324], [7.071, 8.202, 7.822], [5.954, 8.167, 4.776], [7.787, 4.764, 3.259], [1.227, 3.402, 5.454], [0.883, 3.088, 10.911], [7.627, 10.205, 0.109], [2.865, 4.029, 8.279], [7.084, 5.707, 10.754], [8.844, 2.331, 9.662], [4.747, 4.375, 1.976]], "O": [[1.929, 2.141, 1.284], [9.543, 5.82, 3.295], [9.427, 0.412, 5.427], [3.845, 5.755, 8.585], [10.813, 2.178, 9.291], [4.587, 3.782, 0.091], [8.55, 4.513, 9.736], [3.698, 10.882, 2.221], [0.231, 10.436, 8.355], [5.881, 6.972, 6.555], [10.841, 10.665, 0.257], [1.342, 4.38, 3.756], [8.39, 2.766, 3.186], [2.463, 2.458, 9.66], [10.628, 8.426, 4.562], [1.548, 4.884, 6.891], [9.032, 9.478, 1.808], [1.4, 7.483, 7.168], [0.507, 8.338, 9.615], [6.718, 4.516, 1.511], [6.512, 9.435, 9.367], [6.681, 2.499, 9.735], [7.149, 6.551, 4.244], [2.509, 1.886, 4.733], [10.809, 7.197, 1.132], [9.628, 2.69, 0.695], [4.733, 3.025, 8.5], [8.952, 8.766, 10.374], [10.33, 2.913, 5.659], [8.488, 9.549, 7.373], [1.767, 7.429, 3.35], [4.303, 2.565, 2.653], [4.079, 4.195, 5.963], [5.229, 0.442, 8.063], [0.549, 4.842, 0.969], [2.571, 6.83, 10.651], [8.24, 2.378, 7.651], [7.965, 6.785, 1.161], [2.664, 10.6, 9.541], [2.029, 2.461, 7.141], [6.158, 2.707, 6.075], [2.212, 9.699, 4.599], [7.713, 0.985, 1.233], [3.325, 5.722, 2.272], [10.434, 5.963, 8.356], [5.72, 9.473, 3.302], [10.663, 5.985, 5.656], [7.084, 0.39, 5.951], [5.255, 6.535, 10.674], [10.035, 0.867, 2.547], [3.877, 8.385, 9.091], [5.623, 9.347, 6.483], [0.704, 9.704, 2.526], [5.679, 4.304, 3.878], [3.832, 8.308, 1.902], [7.604, 6.831, 9.169], [7.976, 8.937, 4.985], [1.436, 4.65, 9.597], [5.562, 9.853, 0.665], [8.702, 0.313, 9.738], [6.934, 4.689, 7.682], [8.465, 6.829, 6.838], [2.347, 10.681, 7.025], [4.514, 0.603, 5.452], [7.951, 4.325, 5.214], [4.315, 7.171, 4.242], [4.559, 1.235, 10.81]], "Si": [[1.056, 8.905, 3.865], [5.069, 2.594, 10.055], [10.429, 10.43, 1.777], [8.904, 1.845, 1.92], [8.391, 10.242, 5.921], [0.514, 6.142, 7.045], [3.933, 6.834, 9.766], [5.591, 0.038, 6.55], [3.379, 7.182, 2.949], [4.71, 9.673, 2.071]]}}, "structure_relaxed_by_dft": {"cubic_cell_side_angstrom": 10.907, "positions_angstrom": {"Al": [[8.537, 5.599, 8.218], [10.213, 9.82, 9.691], [9.223, 7.9, 0.982], [3.469, 1.454, 1.458], [2.72, 0.219, 5.37], [6.492, 2.949, 7.854]], "Hf": [[0.523, 5.761, 2.684], [9.13, 7.085, 4.979], [1.538, 1.094, 8.464], [1.845, 9.047, 8.269], [8.473, 2.276, 5.598], [4.483, 2.653, 4.777], [6.038, 5.087, 5.886], [4.638, 10.25, 9.684], [0.686, 6.401, 10.294], [7.072, 8.191, 7.807], [5.936, 8.152, 4.78], [7.757, 4.758, 3.244], [1.226, 3.393, 5.438], [0.882, 3.093, 10.876], [7.615, 10.184, 0.118], [2.874, 4.024, 8.246], [7.061, 5.684, 10.737], [8.828, 2.321, 9.632], [4.737, 4.355, 1.964]], "O": [[1.916, 2.142, 1.276], [9.513, 5.805, 3.287], [9.419, 0.416, 5.384], [3.854, 5.745, 8.572], [10.797, 2.18, 9.261], [4.568, 3.782, 0.075], [8.531, 4.503, 9.725], [3.666, 10.849, 2.213], [0.234, 10.423, 8.323], [5.879, 6.967, 6.556], [10.817, 10.639, 0.24], [1.328, 4.369, 3.739], [8.378, 2.763, 3.193], [2.48, 2.456, 9.631], [10.597, 8.403, 4.548], [1.547, 4.867, 6.873], [9.008, 9.47, 1.807], [1.415, 7.454, 7.169], [0.494, 8.328, 9.586], [6.708, 4.477, 1.5], [6.505, 9.436, 9.346], [6.665, 2.485, 9.716], [7.118, 6.531, 4.242], [2.507, 1.88, 4.71], [10.779, 7.188, 1.133], [9.609, 2.694, 0.691], [4.732, 3.022, 8.466], [8.927, 8.739, 10.353], [10.305, 2.911, 5.668], [8.504, 9.539, 7.372], [1.762, 7.407, 3.345], [4.299, 2.547, 2.639], [4.054, 4.183, 5.953], [5.219, 0.466, 8.055], [0.54, 4.838, 0.957], [2.55, 6.831, 10.622], [8.235, 2.38, 7.629], [7.938, 6.764, 1.174], [2.661, 10.578, 9.526], [2.044, 2.451, 7.113], [6.15, 2.704, 6.057], [2.217, 9.669, 4.594], [7.69, 0.992, 1.234], [3.302, 5.694, 2.261], [10.408, 5.945, 8.34], [5.696, 9.477, 3.323], [10.64, 5.968, 5.639], [7.084, 0.394, 5.949], [5.234, 6.521, 10.689], [10.031, 0.875, 2.537], [3.886, 8.371, 9.082], [5.616, 9.337, 6.485], [0.711, 9.673, 2.512], [5.659, 4.3, 3.866], [3.833, 8.276, 1.903], [7.576, 6.814, 9.162], [7.953, 8.909, 5.001], [1.441, 4.648, 9.564], [5.556, 9.823, 0.678], [8.693, 0.305, 9.71], [6.915, 4.682, 7.672], [8.45, 6.816, 6.836], [2.356, 10.65, 7.008], [4.51, 0.61, 5.442], [7.93, 4.326, 5.208], [4.304, 7.137, 4.246], [4.547, 1.227, 10.8]], "Si": [[1.055, 8.881, 3.858], [5.045, 2.583, 10.024], [10.42, 10.412, 1.766], [8.891, 1.847, 1.919], [8.398, 10.224, 5.914], [0.516, 6.125, 7.028], [3.926, 6.824, 9.758], [5.584, 0.051, 6.545], [3.37, 7.151, 2.948], [4.696, 9.65, 2.078]]}}, "run_times": ["melt and quench on the learned potential PET-MAD-S 1.6 (with VASP's single points, to correct its pressure), 6 runs (97 to 102 atoms): 5,889 to 8,913 s each on 4 vCPUs (AMD EPYC).", "r²SCAN+rVV10 relaxation in VASP, 6 runs (97 to 102 atoms): 331 to 547 s each on 16 vCPUs (AMD EPYC).", "r²SCAN response to a field in VASP, 4 runs (97 to 102 atoms): 1,306 to 2,031 s each on 16 vCPUs (AMD EPYC).", "r²SCAN+rVV10 force constants in VASP, 4 runs (97 to 102 atoms): 529 to 1,986 s each on 16 vCPUs (AMD EPYC).", "r²SCAN+rVV10 elastic constants in VASP, 6 runs (97 to 102 atoms): 868 to 1,475 s each on 16 vCPUs (AMD EPYC).", "HSE06 levels in VASP, 4 runs (97 to 102 atoms): 157 to 208 s each on 16 vCPUs (AMD EPYC, Intel Xeon).", "r²SCAN optical spectrum in VASP, 4 runs (97 to 102 atoms): 437 to 633 s each on 16 vCPUs (AMD EPYC, Intel Xeon)."]}